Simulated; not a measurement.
{"formula": "Lu2MoO6", "space_group": "I4_1/acd", "property": "effective masses", "method": {"name": "r²SCAN without spin–orbit coupling or phonons, as the bare bands' conductivity masses, averaged over each edge's carriers at 300 K", "program": "The DFT code and BoltzTraP2 26.3.1"}, "notes": ["A carrier's mass is the harmonic mean over directions.", "The distance to the next band is the least at one k-point, among the states within 0.1 eV of the edge.", "r²SCAN puts lutetium's filled 4f level too high, so it may form the valence top here or mix into it, where a real crystal's doesn't.", "Values are capped at 50 mₑ. A heavier mass is only rough, and the interpolation's noise can make it far too light.", "Coordinates of k are in the reciprocal axes of the conventional cell.", "The remaining notes are on the crystal's structure and ground state.", "The gap in r²SCAN is typically 20 to 30% too narrow, by our tests."], "caution": "Some of these results are doubtful; see the notes after them.", "structure": {"origin_choice": 2, "cell": {"a": 5.372, "c": 30.573}, "sites": [["Lu", "16d", 0, 0.25, 0.0361], ["Mo", "8a", 0, 0.25, 0.375], ["O", "16e", 0.2412, 0, 0.25], ["O", "32g", 0.1736, 0.0654, 0.8371]], "relaxed_in": "r²SCAN", "starting_structure": "a guess, made by putting other elements into another crystal's structure, and relaxing or resizing it with learned potentials"}, "values": {"electron_mass_mₑ": 5.5, "electron_masses_by_direction_mₑ": {"in the ab plane": 4.8, "along c": 7.8}, "electron_density_of_states_mass_mₑ": 5.6, "effective_density_of_conduction_states_at_300_K_per_cm3": 3.3e+20, "conduction_bottom_at": "zone-boundary point k = (0, 0, 1)", "distance_to_the_next_conduction_band_eV": 0.0, "hole_mass_mₑ": 1.9, "hole_masses_by_direction_mₑ": {"in the ab plane": 1.3, "along c": "over 50"}, "hole_density_of_states_mass_mₑ": 10, "effective_density_of_valence_states_at_300_K_per_cm3": 8.2e+20, "valence_top_at": "zone-boundary point k = (0.5, 0, 0.5)", "distance_to_the_next_valence_band_eV": 0.0}, "ground_state": {"method": "r²SCAN", "program": "dft", "energy_above_hull_meV_per_atom": 23, "magnetic_order": "none"}, "notes_on_the_results": {"notes": ["Two bands meet at the conduction bottom, to within 5 meV.", "Holes, whose edge lies at the zone-boundary point k = (0.5, 0, 0.5): 1.28 mₑ in the ab plane and 1700 along c, with a harmonic mean of 1.93. Their density-of-states mass, with all bands and valleys, is 10.2 mₑ. Two bands meet at the edge, to within 5 meV.", "The remaining notes are on the crystal's structure and ground state.", "The crystal lies 23 meV per atom above another structure of this formula, one from the Materials Project in space group C2/c."], "on_the_method": {"known_error": "We have no test on bands as narrow as its electrons', whose masses depend strongly on the functional, and whose real carriers often hop as small polarons, while in our tests the holes' masses of nine semiconductors were 13% off HSE06's."}}, "run_times": {"this_property": ["r²SCAN single point with band energies, 5 runs (36 atoms, 25 k-points): from 10 s (bands at 21 k-points) to 2.1 min (bands at 320 k-points) on 16 vCPUs (AMD EPYC), summing to 6.1 min.", "r²SCAN single point with band energies (36 atoms, 25 k-points, bands at 2 k-points): 14 s on 4 vCPUs (AMD EPYC).", "BoltzTraP2, band interpolation and Boltzmann transport (36 atoms, 18 bands, 343 irreducible k-points): 6 s on 4 vCPUs (AMD EPYC).", "Together these used 99 vCPU-minutes."]}}